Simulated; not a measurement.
{"formula": "Na2LiY3Se6", "space_group": "C2/m", "property": "lattice thermal conductivity", "of": {"temperature_K": 300}, "method": {"name": "the phonons' Boltzmann equation with three-phonon, four-phonon and isotope scattering, and wave-like tunnelling between branches, on forces from r²SCAN+rVV10", "program": "The DFT code, phono3py 4.13 and FourPhonon 1.3, with our own scripts for the force constants", "known_error": "In our tests near 300 K, some in PBEsol, crystals that were too anharmonic for this method or had imaginary modes came out at 0.3 to 4 times the measured value."}, "notes": ["Na and Li are ordered here on sites with like surroundings, over which a real sample may mix them at random. The conductivity is the ordered model's. Scattering by disorder is left out, so the disordered alloy's may be several times lower, above all where it mixes unlike masses.", "An element's sites are numbered in the order in which the structure lists them.", "Wavevectors q are in the reciprocal axes of the conventional cell.", "The remaining notes are on the crystal's structure and ground state.", "The gap in r²SCAN+rVV10 is typically 20 to 30% too narrow, by our tests."], "caution": "Some of these results are doubtful; see the notes after them.", "values": {"conductivity_W_per_m_K": null}, "structure": {"cell": {"a": 7.092, "b": 12.287, "c": 7.132, "beta": 109.36}, "sites": [["Na", "4g", 0, 0.3337, 0], ["Li", "2a", 0, 0, 0], ["Y", "2d", 0, 0.5, 0.5], ["Y", "4h", 0, 0.1672, 0.5], ["Se", "4i", 0.2419, 0, 0.7395], ["Se", "8j", 0.2487, 0.3355, 0.7394]], "relaxed_in": "r²SCAN+rVV10", "starting_structure": "a calculated one from the Alexandria database"}, "ground_state": {"method": "r²SCAN+rVV10", "program": "dft", "energy_above_hull_meV_per_atom": 7, "magnetic_order": "none"}, "notes_on_the_results": {"notes": ["The conductivity isn't settled, since at 300 K the calculated widths of its phonons are on average 15.3% of their frequencies, counting none as over 100%, and we trust this perturbation theory only up to 8%. Without four-phonon scattering, whose calculated rates are unsure once they are so high, the mean width would be 1.7%. The fitted force constants give no imaginary phonon.", "The solution itself came to 1.58 W/(m K), as a mean over directions. That and the figures below may be far off, and count as no values. In our tests, crystals that were too anharmonic mostly came out at 0.4 to 0.9 times their measured conductivities, but CuI at 4 times. The force constants were fitted to the forces in 118 randomly displaced supercells, with Born charges found by perturbation theory with r²SCAN.", "By direction, the solution came to 2.06 W/(m K) along a, 1.83 along b and 1.00 along c, and its principal values are 0.86, 1.83 and 2.06. The lowest lies 1° from the normal to a and b.", "The heat capacity is 1.62 MJ/(m³ K). In displacements as large as classical thermal motion's, the cubic forces are 20% of the harmonic ones. The strongest bonds set that figure, which says little of a loosely held atom. Over all the modes, most of which carry little heat, the phonons' widths are on average 15.3% of their frequencies, and would be 1.7% without four-phonon scattering. Four-phonon collisions make 28% of the scattering of those that carry the heat.", "Half of the heat is carried by phonons below 54 cm⁻¹, and nine tenths below 153, in a spectrum that reaches 254. Half is carried by free paths of over 8.6 nm, in modes that hold 1.9% of the heat capacity. Half is carried by phonons that are faster than 2.2 km/s, and half by those that live longer than 4.0 ps. These medians follow whichever modes still carry the heat, so more scattering can raise them. Those figures are of the mean over directions. In the worst one, half of the heat is carried by modes that hold 0.50% of the heat capacity, and the carriers' velocities have a median component that way of 1.4 km/s, and their lifetimes a median of 6.1 ps. In the best, those are 1.3%, 1.8 km/s and 3.9 ps.", "By frequency, in steps of 20 cm⁻¹ from zero, the shares of the heat are 6, 28, 23, 15, 15, 2, 0, 2, 2 and 2%, with 5% above 200. By branch, counted from the lowest at each wavevector, the first 6 carry 18, 24, 25, 4, 6 and 5%, and the other 30 together 19%.", "These are the 8 modes with the largest shares of the heat on this mesh of 810 wavevectors, each with its number of equivalent wavevectors, its frequency, speed and lifetime, and their joint share: branch 3 at q = (1/9, 0, 0), ×2, 25 cm⁻¹, 4.5 km/s, 29 ps, 2.9%; branch 2 at q = (1/9, 0, −1/9), ×2, 16 cm⁻¹, 2.5 km/s, 67 ps, 2.2%; branch 3 at q = (0, 1/5, 0), ×2, 26 cm⁻¹, 4.6 km/s, 18 ps, 2.0%; branch 3 at q = (1/9, 1/5, −1/9), ×4, 37 cm⁻¹, 4.3 km/s, 11 ps, 1.8%; branch 3 at q = (0, 0, 1/9), ×2, 21 cm⁻¹, 3.6 km/s, 19 ps, 1.2%; branch 1 at q = (0, 1/5, 1/9), ×4, 19 cm⁻¹, 2.4 km/s, 25 ps, 1.2%; branch 3 at q = (1/9, 1/5, 0), ×4, 36 cm⁻¹, 4.5 km/s, 6.5 ps, 1.2%; branch 1 at q = (1/9, 0, −1/9), ×2, 15 cm⁻¹, 2.3 km/s, 38 ps, 1.1%. The modes nearest Γ also stand for the longer waves that the mesh misses, so their shares, and those of the lowest frequencies, depend on the mesh. The four-phonon rates are sampled at random, so the lifetime and share of a mode that is scattered mostly that way can be far off.", "It would be 60% higher without four-phonon scattering, the same with one isotope of each element, and the same by relaxation times. The rise without four-phonon scattering is more than those collisions' share suggests, partly since it rests on modes with little other scattering, which are sampled coarsely. Tunnelling between modes gives 21% of it, or 0.33 W/(m K), which is left out of the shares of the heat above. Our own correction for the longest sound waves, which phono3py's mesh samples poorly, gives 7% of the conductivity. In grains of 100 nm, whose walls scatter every phonon, it is 1.37 W/(m K), or 87% as much. That includes 0.33 W/(m K) of tunnelling, which was calculated again with the walls' scattering added to the modes' widths. Of the heat in those grains, tunnelling aside, half is carried below 59 cm⁻¹ and nine tenths below 162, and the lowest three branches carry 61%. With tunnelling, the conductivity within such a grain is 1.75 W/(m K) along a, 1.63 along b and 0.85 along c. Tunnelling isn't calculated again for the mean values without four-phonon scattering and with one isotope of each element, but is held at 0.33 W/(m K).", "By the fitted force constants, the lowest optical mode at Γ is 80 cm⁻¹, with 54% of its kinetic energy on Y (36% on Y1 and 18% on Y2) and 41% on Se (28% on Se2 and 13% on Se1); and the lowest mode of the waves that double the cell, at q = (0, 0, 1/2), is 40 cm⁻¹, moving the atoms mostly along a, with 58% of its kinetic energy on Se (35% on Se2 and 23% on Se1) and 42% on Y (27% on Y2 and 15% on Y1). A mode can be low because its atoms are heavy, so these shares needn't show which atom is held most loosely.", "At 300 K its phonons are strongly damped. Heat then also shifts their frequencies, which is left out, and can change the value by a third or more.", "A separate calculation of its harmonic spectrum, by frozen waves, found no imaginary mode at its own wavevectors."]}, "run_times": {"this_property": ["Drawing of randomly displaced supercells: 1 s on 4 vCPUs (AMD EPYC).", "r²SCAN+rVV10 single point, 122 runs: from 9 s (36 atoms, 9 k-points) to 48 s (60 atoms, 2×2×2 k-mesh) on 16 vCPUs, summing to 44 min.", "r²SCAN DFPT permittivity and Born charges with their ground state (12 atoms, 60 k-points, further k-points of its own for the field's response): 49 s on 16 vCPUs (Intel Xeon).", "phono3py and FourPhonon, phonon Boltzmann transport with three-phonon scattering and randomly sampled four-phonon processes, after a fit of force constants to given forces (12 atoms, 810 three-phonon q-points): 5.7 min on 16 vCPUs (AMD EPYC).", "Together these used 13 vCPU-hours."]}}